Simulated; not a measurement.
{"formula": "LiCr(PO4)F", "space_group": "P-1", "property": "electric field gradients and quadrupole couplings", "method": {"name": "r²SCAN+U (U = 1 eV on Cr)", "program": "dft", "known_error": "In our tests on 74 crystals, none a known magnet or with a U, 83 quadrupole couplings lay typically 10% from the measured ones, but small ones can be far off, and in four salts with nearly degenerate d orbitals Fe's Mössbauer splittings were mostly 1.6 to 3 times too large."}, "notes": ["The gradients are for atoms at rest. Vzz is the tensor's principal value of largest size. A coupling is the size of eQVzz/h, for the isotope's tabulated quadrupole moment Q (Stone, IAEA, INDC(NDS)-0833, 2021). A site's number counts its element's sites in the structure's order.", "The gradients are those of the magnetic state, whose order, uneven filling of the orbitals or slight distortion can give a site a gradient or an asymmetry that the structure's symmetry forbids. Where it makes a site's atoms differ, the largest is given. An NQR line leaves out the hyperfine field of that order, which would split it.", "The remaining notes are on the crystal's structure and ground state.", "In our tests on oxides, the gap in r²SCAN with a U missed measured ones by 0.5 eV on average, and was about as often too wide as too narrow.", "r²SCAN+U can choose the wrong magnetic order, or give one to a crystal that really has none."], "caution": "Some of these results are doubtful; see the notes after them.", "values": {"sites": {"Li": {"Vzz_1e21_V_per_m2": 0.116, "asymmetry": 0.84, "Vzz_axis": "at 82° to its shortest bond (to F)", "isotope": "7Li", "quadrupole_coupling_size_MHz": 0.112, "highest_NQR_line_MHz": 0.062}, "Cr1": {"Vzz_1e21_V_per_m2": 4.4, "asymmetry": 0.71, "isotope": "53Cr", "quadrupole_coupling_size_MHz": 16.0, "highest_NQR_line_MHz": 8.63}, "Cr2": {"Vzz_1e21_V_per_m2": 5.27, "asymmetry": 0.14, "isotope": "53Cr", "quadrupole_coupling_size_MHz": 19.1, "highest_NQR_line_MHz": 9.59}, "P": {"Vzz_1e21_V_per_m2": -1.38, "asymmetry": 0.44}, "O1": {"Vzz_1e21_V_per_m2": 9.07, "asymmetry": 0.42, "isotope": "17O", "quadrupole_coupling_size_MHz": 5.61, "highest_NQR_line_MHz": 1.63}, "O2": {"Vzz_1e21_V_per_m2": 10.1, "asymmetry": 0.26, "isotope": "17O", "quadrupole_coupling_size_MHz": 6.25, "highest_NQR_line_MHz": 1.85}, "O3": {"Vzz_1e21_V_per_m2": 9.53, "asymmetry": 0.46, "isotope": "17O", "quadrupole_coupling_size_MHz": 5.9, "highest_NQR_line_MHz": 1.71}, "O4": {"Vzz_1e21_V_per_m2": 10.2, "asymmetry": 0.12, "isotope": "17O", "quadrupole_coupling_size_MHz": 6.32, "highest_NQR_line_MHz": 1.89}, "F": {"Vzz_1e21_V_per_m2": 9.88, "asymmetry": 0.75}}}, "structure": {"cell": {"a": 5.122, "b": 5.272, "c": 7.129, "alpha": 106.96, "beta": 108.29, "gamma": 98.35}, "sites": [["Li", "2i", 0.2708, 0.6165, 0.195], ["Cr", "1a", 0, 0, 0], ["Cr", "1b", 0, 0, 0.5], ["P", "2i", 0.3215, 0.6422, 0.7612], ["O", "2i", 0.1151, 0.6628, 0.8827], ["O", "2i", 0.2541, 0.7859, 0.6022], ["O", "2i", 0.3098, 0.3385, 0.6563], ["O", "2i", 0.3702, 0.2399, 0.0767], ["F", "2i", 0.1272, 0.9349, 0.2639]], "relaxed_in": "r²SCAN+U (U = 1 eV on Cr)", "starting_structure": "a calculated one from the Materials Project"}, "ground_state": {"method": "r²SCAN+U", "program": "dft", "energy_above_hull_meV_per_atom": 0, "magnetic_order": "ferromagnetic", "kind_of_order_is_decided_in_this_method": false}, "notes_on_the_results": {"notes": ["Where the asymmetry is near 1, Vzz's sign and axis say little.", "The remaining notes are on the crystal's structure and ground state.", "The magnetic order is undecided, since the lowest states are too close to rank with confidence.", "The gap depends on the order: in r²SCAN+U and on the same k-points, another state, with opposed spins and no net moment, has a gap that is 0.26 eV wider."]}, "run_times": {"this_property": ["r²SCAN+U single point with electric field gradients (16 atoms, 288 k-points, spin-polarised): 15 s on 16 vCPUs (AMD EPYC)."]}}